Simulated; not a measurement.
{"material": "amorphous SiO₂/largely crystalline HfO₂ with an oxide layer of 75% Ba and 25% Sr", "family": "dipole layers between amorphous silica and largely crystalline hafnia", "design": {"dopant": "Sr", "codopant": "Ba", "share": 75}, "added_cations_1e14_per_cm2": {"Ba": 5.44, "Sr": 1.81}, "method": "Learned potentials made this structure. NEP89 quenched the two films, and PET-MAD relaxed them, and then, with every mass set to 25 u, melted the middle of the stack at 5000 K, held it at 3200 K for 4.5 ps, cooled it to 1400 K in 9 ps and then to 100 K, and relaxed it. r²SCAN at 500 eV (PAW, Γ point, dipole correction) then relaxed it for up to 12 steps, towards 0.12 eV/Å. Atoms tagged 0 stayed where the potentials put them, and those tagged 2 moved as one body. The undoped stacks' and crystalline oxides' values were calculated beforehand in the DFT code, with the same PAW files. A threshold shift is the vacuum step of a blank, which is the same stack with a layer of HfO₂, less this stack's.", "check_against_measurements": "This method missed its check: for six elements, differences between mean shifts were 0.32 V off, where 0.25 was allowed and predicting no change gives 0.44. That supports a large change's direction, and not its size. The other quantities are unchecked. No measured shift was compared for Ba. Measured with Sr alone, in other stacks: the most negative of five caps of unknown dose (Kirsch et al., Applied Physics Letters, 2008), whose shifts were 0.25 to 0.6 V in size (Sivasubramani et al., VLSI Symposium 2007).", "limits": "There is no silicon channel, gate metal or fixed charge, and the layer was put at the interface by hand. The potentials have no explicit long-range electrostatics. PET-MAD's energies favour large dipoles more than r²SCAN's do, so it probably exaggerates differences between layers. The slab's free faces can set its gap. The melt's height is fixed by an assumed volume for each oxide, which the added thickness mostly repeats.", "note": "This is one small glass. Its step scatters from glass to glass by 0.6 to 1.2 V, depending on the layer, so only the mean of many is a prediction. A state's shares are as the DFT code divides it among the atoms, and another division would give other shares.", "zero_of_the_shifts": "The blank only adds HfO₂ to HfO₂, which should shift nothing, yet its vacuum step lies 0.26 ± 0.05 V from that of the stack with no layer, for an unknown cause. So the zero of these shifts is unsure by about that much, and those from the blank were mostly more negative than the measured ones.", "threshold_shift_of_all_cells_V": {"mean": -1.369, "standard_error": 0.078, "cells": 128, "mean_from_the_stack_with_no_layer": -1.104}, "r2SCAN": {"vacuum_step_hafnia_less_silica_eV": -0.155, "slab_gap_eV": 3.907, "highest_filled_state_shares": {"O": 0.95, "Si": 0.0, "Hf": 0.05, "Ba": 0.0, "Sr": 0.0}, "lowest_empty_state_shares": {"O": 0.67, "Si": 0.17, "Hf": 0.03, "Ba": 0.09, "Sr": 0.04}, "threshold_shift_V": -0.936, "largest_force_left_eV_per_angstrom": 0.081, "dopants": {"Ba": {"effective_coordination_number": 5.92, "oxygen_bond_angstrom": 2.722, "share_of_its_oxygens_on_Si": 0.37, "share_of_its_oxygens_on_Hf": 0.7}, "Sr": {"effective_coordination_number": 5.84, "oxygen_bond_angstrom": 2.509, "share_of_its_oxygens_on_Si": 0.75, "share_of_its_oxygens_on_Hf": 0.33}}, "Si_O_Si_bridges": 43, "oxygens_on_one_Si": 10, "O_O_bonds": 0}, "structure_from_the_learned_potentials": {"cell_angstrom": [10.5, 10.5, 30.0], "elements": "O O O Si O O Si Si O O O O O O Si O O Si Si O O O Si O O Si Si Si Si O O O Si Si O O O O O O O O O Si O Si O O O O O O Si Si Si O Si O Si O Si O O Si O Si Si O O O O O O O Hf Hf O O O Hf O O O Hf O Hf Hf O O O O Hf O Hf O O Hf O Hf O Hf O O Hf O Hf O O O O O O Hf O O O O Hf Hf Hf O O O O O Hf O Hf O O O Hf Hf Hf O O Hf O Hf O O O O O Ba O O Ba Sr O Ba Ba O Sr Ba O O Ba O O", "tags": "0101010001001100011110011111000000101000011100110011001110000000111100112121111221111222211111112111122221221222211122112221111212112112212211211111111111111111", "positions_angstrom": [[1.491, 1.993, 8.982], [2.175, 4.187, 10.477], [9.067, 2.102, 5.476], [5.415, 6.67, 11.886], [9.126, 8.83, 7.634], [8.664, 9.266, 15.437], [10.117, 4.784, 8.358], [3.852, 3.66, 6.645], [1.049, 8.034, 7.701], [4.323, 5.628, 11.168], [8.272, 7.332, 5.633], [5.706, 0.946, 8.203], [7.516, 2.233, 9.819], [0.357, 10.141, 9.125], [5.2, 6.271, 7.26], [8.322, 10.027, 5.438], [3.523, 3.583, 8.205], [0.717, 0.957, 9.957], [2.671, 5.667, 10.82], [7.661, 6.803, 15.874], [8.268, 8.556, 11.767], [2.605, 4.09, 5.733], [10.39, 8.672, 8.636], [1.629, 0.523, 11.273], [9.892, 6.554, 12.323], [8.883, 2.954, 10.533], [6.882, 9.088, 11.191], [8.728, 7.917, 16.349], [1.323, 4.971, 6.107], [8.034, 4.657, 5.83], [4.728, 7.453, 6.254], [4.507, 6.543, 8.707], [7.152, 0.854, 8.954], [3.943, 8.838, 6.55], [3.478, 8.514, 10.686], [4.949, 4.838, 6.555], [9.657, 4.3, 9.884], [9.481, 3.463, 7.654], [6.614, 1.457, 5.757], [8.233, 0.871, 7.735], [0.058, 4.29, 5.368], [7.114, 10.032, 9.876], [2.169, 6.603, 12.097], [3.46, 7.694, 9.217], [1.112, 4.947, 7.735], [1.286, 8.006, 6.088], [9.915, 1.678, 10.578], [3.885, 2.257, 10.458], [4.82, 10.1, 6.123], [6.773, 6.34, 7.521], [8.383, 3.248, 12.028], [10.057, 7.803, 9.945], [9.26, 3.594, 6.037], [5.319, 1.043, 6.613], [2.803, 2.946, 9.515], [6.434, 5.88, 12.783], [1.144, 10.228, 12.65], [9.29, 6.03, 7.718], [9.034, 8.709, 6.009], [0.013, 8.662, 5.36], [8.076, 6.075, 6.637], [2.578, 8.879, 5.699], [1.52, 6.485, 5.61], [8.101, 0.973, 6.112], [6.041, 7.723, 10.81], [3.031, 7.97, 12.199], [9.736, 7.889, 11.554], [0.071, 9.158, 12.181], [3.565, 8.89, 8.129], [4.25, 2.17, 6.217], [2.489, 9.272, 13.008], [6.227, 9.922, 12.387], [6.895, 5.321, 23.934], [10.24, 7.374, 16.564], [4.183, 5.558, 24.034], [4.732, 9.422, 20.384], [2.267, 6.646, 9.586], [4.865, 7.052, 16.423], [3.797, 1.515, 16.956], [4.3, 1.655, 24.073], [8.207, 0.206, 24.076], [3.551, 0.071, 19.352], [8.975, 2.974, 19.183], [7.042, 1.922, 19.82], [6.322, 0.061, 15.902], [6.964, 7.248, 23.247], [1.401, 3.514, 22.464], [5.261, 7.271, 24.466], [10.481, 3.438, 24.053], [2.767, 4.006, 18.098], [9.266, 1.394, 16.435], [3.349, 2.095, 18.841], [5.122, 8.224, 18.907], [0.638, 5.746, 17.27], [8.226, 1.37, 21.641], [2.327, 6.556, 18.161], [9.557, 9.028, 23.869], [4.823, 5.538, 18.692], [3.072, 5.376, 19.764], [2.234, 6.714, 20.95], [10.326, 1.376, 19.814], [8.023, 8.006, 24.64], [8.31, 6.131, 22.103], [9.173, 5.058, 23.627], [5.69, 1.905, 22.64], [3.758, 5.321, 16.75], [2.714, 2.065, 22.991], [4.893, 5.345, 22.219], [0.801, 10.325, 20.651], [2.329, 4.971, 23.471], [2.978, 10.447, 24.233], [8.482, 8.962, 22.158], [6.385, 3.827, 22.485], [1.267, 1.683, 18.546], [3.362, 9.504, 21.912], [2.43, 3.686, 20.668], [10.256, 6.718, 24.113], [4.172, 8.885, 23.703], [7.967, 0.068, 17.132], [5.44, 2.03, 15.745], [4.63, 3.605, 24.548], [5.491, 10.466, 24.193], [8.018, 3.245, 23.532], [10.01, 4.226, 16.442], [7.431, 6.794, 19.727], [8.488, 5.148, 19.897], [7.15, 3.804, 20.723], [9.384, 1.75, 23.41], [6.285, 0.115, 20.514], [0.205, 0.3, 24.021], [10.195, 5.747, 19.074], [6.342, 6.722, 18.052], [6.827, 0.065, 22.567], [8.353, 3.256, 17.049], [4.887, 1.746, 13.889], [2.876, 7.298, 23.929], [1.686, 0.169, 22.5], [2.005, 5.304, 15.804], [1.293, 6.776, 22.722], [5.798, 8.719, 22.3], [0.275, 1.92, 21.841], [0.054, 5.058, 22.022], [0.835, 8.744, 22.836], [8.784, 0.3, 19.058], [3.21, 8.997, 17.339], [7.32, 2.978, 15.327], [5.108, 2.452, 19.666], [8.764, 5.181, 13.912], [6.145, 8.354, 14.675], [8.015, 8.503, 17.727], [8.543, 0.837, 13.77], [1.39, 2.371, 15.933], [6.925, 1.8, 17.765], [4.128, 0.485, 11.948], [9.654, 8.377, 20.021], [0.763, 0.708, 13.815], [4.452, 7.599, 12.905], [5.747, 3.428, 12.144], [4.747, 3.924, 15.87], [7.534, 4.907, 18.017]]}, "structure_after_r2SCAN": {"cell_angstrom": [10.5, 10.5, 30.0], "elements": "O O O Si O O Si Si O O O O O O Si O O Si Si O O O Si O O Si Si Si Si O O O Si Si O O O O O O O O O Si O Si O O O O O O Si Si Si O Si O Si O Si O O Si O Si Si O O O O O O O Hf Hf O O O Hf O O O Hf O Hf Hf O O O O Hf O Hf O O Hf O Hf O Hf O O Hf O Hf O O O O O O Hf O O O O Hf Hf Hf O O O O O Hf O Hf O O O Hf Hf Hf O O Hf O Hf O O O O O Ba O O Ba Sr O Ba Ba O Sr Ba O O Ba O O", "tags": "0101010001001100011110011111000000101000011100110011001110000000111100112121111221111222211111112111122221221222211122112221111212112112212211211111111111111111", "positions_angstrom": [[1.491, 1.993, 8.982], [2.142, 4.168, 10.467], [9.067, 2.102, 5.476], [5.416, 6.661, 11.779], [9.126, 8.83, 7.634], [8.68, 9.088, 15.167], [10.117, 4.784, 8.358], [3.852, 3.66, 6.645], [1.049, 8.034, 7.701], [4.32, 5.592, 11.123], [8.272, 7.332, 5.633], [5.706, 0.946, 8.203], [7.51, 2.227, 9.78], [0.333, 10.146, 9.112], [5.2, 6.271, 7.26], [8.322, 10.027, 5.438], [3.523, 3.583, 8.205], [0.705, 0.96, 9.945], [2.67, 5.636, 10.792], [7.748, 6.594, 15.619], [8.265, 8.39, 11.653], [2.605, 4.09, 5.733], [10.39, 8.672, 8.636], [1.641, 0.492, 11.222], [10.008, 6.494, 12.26], [8.845, 2.944, 10.516], [6.915, 9.018, 11.098], [8.758, 7.753, 16.097], [1.323, 4.971, 6.107], [8.034, 4.657, 5.83], [4.728, 7.453, 6.254], [4.507, 6.543, 8.707], [7.152, 0.854, 8.954], [3.943, 8.838, 6.55], [3.407, 8.502, 10.65], [4.949, 4.838, 6.555], [9.634, 4.294, 9.876], [9.481, 3.463, 7.654], [6.614, 1.457, 5.757], [8.233, 0.871, 7.735], [0.058, 4.29, 5.368], [7.162, 10.002, 9.818], [2.174, 6.555, 12.071], [3.436, 7.679, 9.2], [1.112, 4.947, 7.735], [1.286, 8.006, 6.088], [9.902, 1.679, 10.57], [3.891, 2.278, 10.472], [4.82, 10.1, 6.123], [6.773, 6.34, 7.521], [8.313, 3.204, 11.997], [10.101, 7.737, 9.893], [9.26, 3.594, 6.037], [5.319, 1.043, 6.613], [2.808, 2.939, 9.522], [6.477, 5.97, 12.705], [1.132, 10.18, 12.578], [9.29, 6.03, 7.718], [9.034, 8.709, 6.009], [0.013, 8.662, 5.36], [8.076, 6.075, 6.637], [2.578, 8.879, 5.699], [1.52, 6.485, 5.61], [8.101, 0.973, 6.112], [5.993, 7.719, 10.676], [3.002, 7.937, 12.166], [9.769, 7.815, 11.495], [0.054, 9.133, 12.07], [3.565, 8.89, 8.129], [4.25, 2.17, 6.217], [2.458, 9.228, 12.979], [6.299, 9.855, 12.301], [6.765, 5.007, 23.554], [10.285, 7.274, 16.356], [4.053, 5.244, 23.654], [4.625, 9.126, 20.032], [2.264, 6.606, 9.548], [4.886, 6.801, 16.081], [3.75, 1.309, 16.727], [4.17, 1.342, 23.693], [8.077, -0.107, 23.696], [3.467, -0.19, 19.011], [8.94, 2.752, 18.865], [6.96, 1.654, 19.503], [6.28, -0.151, 15.641], [6.835, 6.935, 22.868], [1.271, 3.2, 22.085], [5.132, 6.957, 24.087], [10.351, 3.125, 23.673], [2.764, 3.76, 17.76], [9.21, 1.225, 16.128], [3.242, 1.848, 18.626], [5.06, 7.964, 18.555], [0.625, 5.585, 16.996], [8.097, 1.078, 21.287], [2.335, 6.303, 17.86], [9.428, 8.715, 23.489], [4.807, 5.282, 18.342], [3.079, 5.062, 19.442], [2.148, 6.351, 20.604], [10.262, 1.144, 19.44], [7.894, 7.693, 24.26], [8.18, 5.818, 21.723], [9.043, 4.744, 23.248], [5.56, 1.591, 22.26], [3.733, 5.111, 16.406], [2.584, 1.751, 22.612], [4.764, 5.032, 21.839], [0.738, 10.064, 20.245], [2.199, 4.657, 23.091], [2.848, 10.134, 23.853], [8.352, 8.648, 21.779], [6.255, 3.513, 22.106], [1.193, 1.447, 18.178], [3.226, 9.184, 21.534], [2.358, 3.322, 20.278], [10.126, 6.404, 23.734], [4.043, 8.571, 23.323], [7.943, -0.124, 16.824], [5.375, 1.788, 15.598], [4.5, 3.292, 24.168], [5.361, 10.152, 23.814], [7.888, 2.932, 23.152], [9.974, 4.069, 16.155], [7.416, 6.56, 19.399], [8.468, 4.909, 19.663], [7.086, 3.537, 20.377], [9.255, 1.436, 23.03], [6.169, -0.168, 20.141], [0.076, -0.013, 23.641], [10.136, 5.525, 18.755], [6.338, 6.462, 17.735], [6.697, -0.248, 22.188], [8.325, 3.076, 16.771], [4.765, 1.436, 13.778], [2.746, 6.985, 23.549], [1.557, -0.145, 22.12], [1.963, 5.142, 15.486], [1.163, 6.462, 22.342], [5.668, 8.406, 21.92], [0.147, 1.619, 21.467], [-0.114, 4.714, 21.599], [0.705, 8.431, 22.456], [8.706, 0.086, 18.736], [3.232, 8.807, 16.932], [7.229, 2.831, 15.048], [5.027, 2.199, 19.405], [8.874, 5.048, 13.774], [6.243, 8.176, 14.45], [7.974, 8.319, 17.432], [8.491, 0.772, 13.548], [1.434, 2.285, 15.656], [6.86, 1.604, 17.448], [4.184, 0.366, 11.745], [9.578, 8.153, 19.66], [0.689, 0.66, 13.71], [4.449, 7.585, 12.804], [5.604, 3.489, 12.587], [4.62, 3.71, 15.38], [7.471, 4.667, 17.714]]}, "run_times": ["melt and quench of 2 cells with the learned potential PET-MAD, 64 runs (160 atoms): 3,698 to 8,943 s each on 4 vCPUs (AMD EPYC, Intel Xeon).", "r²SCAN relaxation, 128 runs (160 atoms): 133 to 767 s each on 16 vCPUs (AMD EPYC, Intel Xeon).", "HSE06 single point, 4 runs (160 atoms): 456 to 1,087 s each on 16 vCPUs (AMD EPYC, Intel Xeon)."]}